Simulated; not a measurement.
{"formula": "CrAmS3", "space_group": "Pnma", "property": "electric field gradients and quadrupole couplings", "method": {"name": "r²SCAN", "program": "dft", "known_error": "In our tests on 74 crystals, none a known magnet or with a U, 83 quadrupole couplings lay typically 10% from the measured ones, but small ones can be far off, and in four salts with nearly degenerate d orbitals Fe's Mössbauer splittings were mostly 1.6 to 3 times too large."}, "notes": ["The gradients are for atoms at rest. Vzz is the tensor's principal value of largest size. A coupling is the size of eQVzz/h, for the isotope's tabulated quadrupole moment Q (Stone, IAEA, INDC(NDS)-0833, 2021). A site's number counts its element's sites in the structure's order.", "Spin–orbit coupling is left out, which can move the gradients at and beside Am. In our tests it moved some heavy elements' by next to nothing, and Bi's in Bi₂Se₃ by over half.", "The gradients are those of the magnetic state, whose order, uneven filling of the orbitals or slight distortion can give a site a gradient or an asymmetry that the structure's symmetry forbids. Where it makes a site's atoms differ, the largest is given. An NQR line leaves out the hyperfine field of that order, which would split it.", "The remaining notes are on the crystal's structure and ground state.", "Nearly all the compounds of Am from which the hull is built are copies of like elements' compounds, so a missing competing phase is likelier than usual.", "A partly filled 5f shell has several states in r²SCAN, and a calculation can end in one that is up to 0.1 eV per atom above the lowest, with another gap and another ranking of the magnetic orders. In our tests against measurement, r²SCAN bound trivalent americium too weakly, by about 0.8 eV for each Am atom, and tetravalent by 0.4. So it can make americium divalent where it really isn't.", "The ground state's moments on americium are the spins alone, without the orbital moments that spin–orbit coupling brings. In trivalent americium, the usual kind, the orbital moment cancels the spin, so americium may really have no moment.", "r²SCAN puts the filled 5f levels of americium too high and the empty ones too low, which can close a gap, and then makes its magnetic order unreliable.", "Without a U, r²SCAN can turn an insulating sulfide or selenide with moments into a metal, as r²SCAN did GaV₄S₈ in our tests, though most such metals had no gap in HSE06 either.", "r²SCAN can give a metal moments that are too large, or that the real one lacks, and can choose the wrong order."], "caution": "Some of these results are doubtful; see the notes after them.", "structure": {"cell": {"a": 7.766, "b": 3.735, "c": 13.061}, "sites": [["Cr", "4c", 0.1623, 0.25, 0.0532], ["Am", "4c", 0.4129, 0.25, 0.8269], ["S", "4c", 0.015, 0.25, 0.8936], ["S", "4c", 0.1589, 0.25, 0.4953], ["S", "4c", 0.3045, 0.25, 0.213]], "relaxed_in": "r²SCAN", "starting_structure": "a guess, made by putting other elements into another crystal's structure, with its cell estimated from like compounds, by learned potentials and a fit to DFT's volumes"}, "values": {"sites": {"Cr": {"Vzz_1e21_V_per_m2": -2.03, "asymmetry": 0.83, "isotope": "53Cr", "quadrupole_coupling_size_MHz": 7.37, "highest_NQR_line_MHz": 4.08}, "Am": {"Vzz_1e21_V_per_m2": null}, "S1": {"Vzz_1e21_V_per_m2": -1.64, "asymmetry": 0.11, "Vzz_axis": "at 19° to its shortest bond (to Cr)", "isotope": "33S", "quadrupole_coupling_size_MHz": 2.75, "highest_NQR_line_MHz": 1.38}, "S2": {"Vzz_1e21_V_per_m2": -3.75, "asymmetry": 0.31, "Vzz_axis": "at 90° to its shortest bond (to Cr)", "isotope": "33S", "quadrupole_coupling_size_MHz": 6.29, "highest_NQR_line_MHz": 3.2}, "S3": {"Vzz_1e21_V_per_m2": 0.86, "asymmetry": 0.89, "Vzz_axis": "at 27° to its shortest bond (to Cr)", "isotope": "33S", "quadrupole_coupling_size_MHz": 1.44, "highest_NQR_line_MHz": 0.808}}}, "ground_state": {"method": "r²SCAN", "program": "dft", "energy_above_hull_meV_per_atom": 13, "magnetic_order": "ferromagnetic", "kind_of_order_is_decided_in_this_method": false}, "notes_on_the_results": {"notes": ["In 10²¹ V/m², Vzz comes out as −9.53 (asymmetry 0.66) at Am. That isn't given as a value, since the f shell may be partly filled, and this calculation can't be relied on for which of its orbitals are filled.", "By Löwdin's projections, S1's p orbital along the axis of Vzz holds 1.56 electrons, and the two across it 1.53 each on average; S2's p orbital along the axis of Vzz holds 1.58 electrons, and the two across it 1.51 each on average; S3's p orbital along the axis of Vzz holds 1.52 electrons, and the two across it 1.54 each on average. These counts move charge from anions to cations, so they compare only between sites with like neighbours, and to about 0.03 electron. In our tests an imbalance of under 0.2 electron followed the gradient poorly.", "At Cr, a coarser mesh of k-points may change the gradient by up to a quarter, or by 0.04 × 10²¹ V/m² where it is small.", "Where the asymmetry is near 1, Vzz's sign and axis say little.", "The remaining notes are on the crystal's structure and ground state.", "The magnetic order is undecided, since the lowest states are too close to rank with confidence."]}, "run_times": {"this_property": ["r²SCAN single point with electric field gradients, 2 runs (20 atoms, spin-polarised): 1.9 min (240 k-points) and 3.5 min (504 k-points) on 16 vCPUs (Intel Xeon).", "r²SCAN single point (20 atoms, 240 k-points, spin-polarised): 3.1 min on 16 vCPUs (Intel Xeon).", "Together these used 2.3 vCPU-hours."]}}